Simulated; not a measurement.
{"formula": "LaPd5Sb2", "space_group": "Immm", "property": "relaxed structure and formation energy", "method": {"name": "r²SCAN", "program": "dft", "known_error": "On compounds other than oxides and halides in our tests, it missed measured formation enthalpies by 0.06 eV per atom and volumes by 1.6% on average. Its competing phases and elements may have used any of our builds. Put on one zero, their energies agreed within 0.13 meV per atom in nine of ten, but about one magnetic run in fifty ended in another state."}, "notes": ["A learned potential took the relaxation's first steps, and DFT finished it. No distortion of lower symmetry was looked for, except any that an order of spins or orbitals brings, so the crystal may be unstable against one.", "The values with spin–orbit coupling rest on a further run, with no atom moved. All the others leave it out.", "The hull is built from a list of measured and predicted phases of these elements, in the same method. Most of those were relaxed by a learned potential and then loosely by DFT, which in a few left the potential's cell as it was.", "In our tests the cohesive energies of 22 transition metals missed by 0.4 eV per atom on average, and a compound carries its elements' errors in proportion.", "The states at the Fermi level are averaged over about 0.1 eV.", "A label such as Pd1 counts that element's sites, in the structure's order.", "The formation energy is relative to double hcp La, fcc Pd (ferromagnetic in r²SCAN, unlike the real metal; the moments lower that metal by about 10 meV per Pd atom) and rhombohedral Sb.", "Our list of phases has no other structure of this formula, so none was compared."], "values": {"formation_energy_eV_per_atom": -0.654, "energy_above_hull_meV_per_atom": 90, "cohesive_energy_eV_per_atom": 4.34, "band_gap_eV": 0.0, "states_at_fermi_level_per_eV_per_atom": 0.58, "unenhanced_sommerfeld_coefficient_mJ_per_K2_per_mol_of_atoms": 1.37, "density_g_per_cm3": 9.48, "volume_Å3_per_atom": 20.02, "magnetic_order": "none", "formation_energy_with_spin_orbit_eV_per_atom": -0.649, "band_gap_with_spin_orbit_eV": 0.0, "states_at_fermi_level_with_spin_orbit_per_eV_per_atom": 0.58, "dimensions_of_bonding": 3, "is_polar": false, "nearest_neighbours_Å": {"Pd–Sb": 2.58, "La–Pd": 3.35}, "neighbours": {"La": "10 Pd (8 at 3.35 and 2 at 3.58 Å) and 4 Sb at 3.45 Å", "Pd1": "2 Sb at 2.59 Å (180° apart), 8 Pd at 2.87 Å and 2 La at 3.58 Å", "Pd2": "3 Sb (1 at 2.58 and 2 at 2.78 Å), 4 Pd (1 at 2.76, 1 at 2.79 and 2 at 2.87 Å) and 2 La at 3.35 Å", "Sb": "7 Pd (2 at 2.58, 1 at 2.59 and 4 at 2.78 Å) and 2 La at 3.45 Å"}, "lowest_mixture_of_other_formulas": [{"formula": "La2Pd9Sb3", "space_group": "Cmcm", "share_of_atoms": 0.618, "formation_energy_eV_per_atom": -0.771, "structure_is_by_analogy": true}, {"formula": "LaPd3Sb2", "space_group": "C2/m", "share_of_atoms": 0.221, "formation_energy_eV_per_atom": -0.881, "structure_is_from": "Alexandria"}, {"formula": "Pd8Sb3", "space_group": "R-3c", "share_of_atoms": 0.162, "formation_energy_eV_per_atom": -0.45, "structure_is_from": "the Materials Project"}], "energy_above_that_mixture_meV_per_atom": 90}, "structure": {"cell": {"a": 4.202, "b": 7.159, "c": 10.647}, "sites": [["La", "2a", 0, 0, 0], ["Pd", "2d", 0.5, 0, 0.5], ["Pd", "8l", 0, 0.1927, 0.369], ["Sb", "4j", 0.5, 0, 0.257]], "relaxed_in": "r²SCAN", "before_relaxation": {"source": "a calculated one from the Alexandria database", "space_group": "Immm", "cell": {"a": 4.2, "b": 7.201, "c": 10.787}, "sites": [["La", "2a", 0, 0, 0], ["Pd", "2d", 0.5, 0, 0.5], ["Pd", "8l", 0, 0.1949, 0.3695], ["Sb", "4j", 0.5, 0, 0.2579]]}}, "notes_on_the_results": {"notes": ["No lower state came from starting with parallel spins."]}, "run_times": {"relaxation_and_ground_state": ["The learned potential PET-MAD, first guess at the structure, which DFT may not use (8 atoms): 13 s on 4 vCPUs (Intel Xeon).", "r²SCAN single point, 5 runs (8 atoms): from 10 s (288 k-points, light settings) to 23 s (576 k-points) on 4 vCPUs (AMD EPYC), summing to 87 s.", "r²SCAN relaxation (8 atoms, 288 k-points, 6 steps): 9 s on 16 vCPUs (AMD EPYC).", "r²SCAN single point with band energies (8 atoms, 288 k-points, bands at 244 k-points): 12 s on 16 vCPUs (AMD EPYC).", "r²SCAN single point with density of states (8 atoms, 135 k-points, 1,080-point k-mesh for the density of states): 12 s on 16 vCPUs (AMD EPYC).", "r²SCAN+SOC single point with density of states (8 atoms, 135 k-points, 1,080-point k-mesh for the density of states): 33 s on 16 vCPUs (AMD EPYC).", "Together these used 24 vCPU-minutes."]}}